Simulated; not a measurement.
{"formula": "Sc4PtCu2Al", "space_group": "R-3m", "property": "vacancy", "of": {"defect": "Sc vacancy", "charge": 0}, "method": {"name": "r²SCAN supercell, relaxed in a fixed cell", "program": "dft", "known_error": "In 25 pure metals the vacancy's energy was 0.3 eV from the measured one on average and up to 1.1 eV off; no alloy or metallic compound was checked, and of magnetic compounds only two oxides, whose O vacancies were 0.3 and 0.9 eV too high."}, "notes": ["An element's sites are numbered in the order in which the structure lists them.", "The values leave out spin–orbit coupling."], "values": {"formation_energy_with_its_atom_put_in_its_element_eV": null, "element_as": null, "change_of_net_moment_muB": null}, "structure": {"cell": {"a": 4.64, "c": 22.923}, "sites": [["Sc", "6c", 0, 0, 0.1201], ["Sc", "6c", 0, 0, 0.3719], ["Pt", "3a", 0, 0, 0], ["Cu", "6c", 0, 0, 0.2391], ["Al", "3b", 0, 0, 0.5]], "relaxed_in": "r²SCAN", "starting_structure": "a calculated one from the Alexandria database"}, "ground_state": {"method": "r²SCAN", "program": "dft", "energy_above_hull_meV_per_atom": 25, "magnetic_order": "none"}, "notes_on_the_results": {"notes": ["Its energy isn't settled. One Cu lies 6.9 Å away, about as far as the supercell reaches, yet its bond to one Al, which is 5.5 Å from the defect, goes from 3.15 to 3.49 Å. So the distortion may be that of the defect and its copies together, and a lone one's may differ. In a supercell of 48 atoms that repeats every 9.3 Å, the calculation gave 1.97 eV for the vacancy on Sc2, against hcp Sc (space group P6_3/mmc, ferromagnetic in r²SCAN, unlike the real metal; the moments lower that metal by about 40 meV per Sc atom). A lone vacancy's energy in this crystal may be very different, so nothing here counts as a value. A learned potential (PET-OMat) gave DFT its first guess."]}, "run_times": {"this_property": ["The learned potential PET-OMat, relaxations of a supercell with a vacancy (47 atoms, 2 defect positions): 33 s on 16 vCPUs (Intel Xeon).", "r²SCAN relaxation in a fixed cell, 6 runs (3×3×3 k-mesh): from 55 s (47 atoms, 5 steps) to 1.9 min (48 atoms, 5 steps) on 16 vCPUs, summing to 8.6 min.", "r²SCAN single point, 14 runs: from 26 s (47 atoms, 3×3×3 k-mesh) to 5.1 min (47 atoms, 180 k-points) on 16 vCPUs, summing to 30 min.", "r²SCAN single point (8 atoms, 162 k-points): 22 s on 4 vCPUs (Intel Xeon).", "Together these used 11 vCPU-hours.", "Its runs, timed or not, include those on the perfect crystal, but not any shared ones behind its element's energy."]}}